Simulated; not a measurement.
{"material": "amorphous Al₆₀Hf₂₈Si₁₂ oxynitride with 44% N", "nominal_atomic_percent": {"Al": 25.07, "Hf": 11.7, "N": 25.62, "O": 32.6, "Si": 5.01}, "how_its_cells_were_made": "The learned potential PET-MAD-S 1.6 cooled 6 melts of about 100 atoms (starting temperature 3900 to 4400 K) at 85 to 97 K/ps, with its pressure corrected to DFT's, to 45% of their starting temperature, and then to 300 K in a few ps. VASP, in r²SCAN+rVV10 without spin, then relaxed each glass's atoms and volume at 0 K. Springs kept the hot anions from pairing. So fast a quench leaves more disorder than a real glass has, and the composition may really crystallise or unmix.", "cell": "Number 2 of 6. One cell's values scatter about the glass's.", "atoms_in_the_cell": {"Al": 26, "Hf": 12, "N": 26, "O": 34, "Si": 5}, "structure": {"method": "A learned potential's quench, last relaxed in r²SCAN+rVV10 by our DFT code.", "cubic_cell_side_angstrom": 10.547, "positions_angstrom": {"Al": [[10.11, 3.2, 5.92], [3.88, 6.07, 5.72], [5.37, 3.26, 5.96], [0.13, 6.67, 1.89], [8.35, 10.29, 5.39], [0.72, 3.87, 0.91], [2.71, 6.45, 2.22], [6.5, 3.62, 0.96], [1.57, 1.37, 1.77], [0.78, 0.36, 6.31], [0.45, 10.05, 9.31], [10.02, 1.9, 3.68], [9.59, 7.66, 4.17], [3.36, 1.64, 7.59], [4.24, 0.04, 2.19], [4.11, 2.14, 3.97], [7.71, 6.37, 2.01], [9.28, 5.01, 4.3], [2.58, 9.56, 7.63], [5.02, 4.56, 3.03], [4.31, 5.36, 0.12], [3.11, 4.63, 7.87], [3.69, 2.54, 0.12], [0.77, 6.09, 6.19], [1.56, 4.2, 3.61], [7.31, 2.48, 3.65]], "Hf": [[8.25, 10.16, 8.12], [4.91, 7.54, 3.59], [7.08, 9.82, 2.88], [1.06, 6.52, 9.31], [1.94, 8.59, 4.22], [5.62, 7.82, 0.46], [9.03, 4.55, 9.01], [6.08, 7.25, 7.97], [4.96, 10.38, 5.85], [5.13, 0.07, 9.62], [8.38, 1.68, 0.06], [0.68, 2.39, 8.95]], "N": [[2.23, 9.77, 5.82], [1.82, 2.49, 0.29], [9.74, 3.29, 7.7], [9.61, 10.4, 6.64], [9.77, 0.86, 9.42], [4.25, 10.28, 7.79], [1.33, 5.27, 2.07], [6.97, 0.99, 9.19], [2.91, 6.82, 4.16], [5.36, 6.38, 9.59], [8.85, 9.48, 1.27], [4.46, 6.42, 1.74], [8.85, 3.24, 4.37], [7.26, 3.48, 9.82], [10.23, 6.31, 7.73], [4.17, 1.76, 5.86], [4.68, 3.78, 1.06], [1.72, 8.59, 8.98], [0.36, 8.36, 2.82], [10.16, 6.94, 0.18], [0.46, 4.66, 5.07], [1.23, 10.01, 0.65], [1.6, 0.66, 8.03], [4.58, 2.28, 8.99], [9.22, 6.25, 2.95], [5.73, 3.19, 4.13]], "O": [[7.93, 8.13, 7.2], [3.53, 9.06, 2.86], [6.58, 2.94, 7.17], [2.94, 5.3, 9.51], [3.93, 8.99, 10.49], [7.66, 5.78, 7.89], [0.53, 4.57, 9.69], [8.15, 0.83, 3.93], [8.45, 8.95, 4.25], [3.28, 3.82, 3.69], [7.68, 7.16, 0.33], [6.34, 8.88, 9.2], [5.88, 9.85, 1.24], [2.26, 3.12, 7.74], [6.89, 10.53, 6.4], [9.6, 3.28, 0.37], [9.39, 8.88, 9.25], [7.32, 2.21, 1.83], [8.7, 6.32, 5.46], [6.65, 7.74, 2.46], [5.84, 9.06, 4.45], [4.07, 0.89, 0.63], [0.43, 7.57, 5.29], [0.42, 1.75, 5.22], [4.43, 4.61, 6.68], [2.37, 5.98, 6.93], [2.11, 7.37, 0.77], [4.73, 7.45, 6.52], [5.24, 5.79, 4.42], [0.69, 2.86, 2.69], [5.35, 0.66, 3.46], [6.81, 4.91, 2.12], [2.93, 1.17, 2.9], [0.04, 0.58, 2.59]], "Si": [[10.48, 9.66, 1.81], [8.99, 8.15, 0.11], [6.29, 2.55, 8.69], [2.32, 8.8, 0.04], [8.73, 6.73, 7.05]]}}, "density": {"method": "The volume that VASP's r²SCAN+rVV10 gave after the learned potential's quench.", "known_error": "It was 4% from the measured density (root mean square) in 45 oxide glasses and dense films.", "g_per_cm3": 5.51}, "thermal_conductivity": {"method": "Calculated by the harmonic theory of Allen and Feldman, in r²SCAN+rVV10 without spin, by our plane-wave PAW DFT code. That relaxed the cell's atoms again at its volume, to 0.003 eV/Å, and found its force constants by perturbation theory, at 500 eV and Γ. They were interpolated to 4×4×4 wavevectors, with the long-ranged forces of the Born charges. A mode's diffusivity sums its couplings to the others by the heat flux, and we gave that sum's delta function a Gaussian's standard deviation of 1.4 meV, which is four spacings of the lower half of the modes. The modes have Bose–Einstein statistics, and the structure is frozen at every temperature. Anharmonicity, the long free paths of sound waves, any electrons' heat and a film's interfaces are left out.", "known_error": "It usually reads low, and it failed its check on films. For about 55 bulk oxide glasses at room temperature, it gave a median 0.8 of the measured value, and 0.65 to 1.1 for eight in ten. About a quarter of those were measured as diffusivities, which we multiplied by our own heat capacities. For 19 oxide and nitride films the median was 0.8 too, but that range was 0.5 to 1.6, and it predicted the changes between one laboratory's films no better than assuming none. In–Zn and In–Ga–Zn oxides read 0.45 to 0.75, and no oxide of Hf or Zr could be checked. Other temperatures are nearly unchecked, and the cold values can be much lower still, as Si₃N₄'s was at 100 K.", "at_300_k_w_per_m_k": 0.934, "along_x_y_and_z_at_300_k_w_per_m_k": [0.905, 0.981, 0.917], "by_temperature_w_per_m_k": {"100 K": 0.356, "150 K": 0.559, "200 K": 0.721, "250 K": 0.843, "300 K": 0.934, "400 K": 1.05, "500 K": 1.12, "600 K": 1.17}}, "dielectric_response": {"method": "Perturbation theory in r²SCAN+rVV10 by our DFT code, on a shifted 2×2×2 mesh, with the ions' part from the harmonic modes at Γ. One soft mode can dominate that part in a cell.", "known_error": "These weren't themselves checked against measurements. In 356 oxide cells both constants were a median 2% above those of a method in VASP, whose static constant erred by about 25% against measured oxides. That one was 1.6 to 1.8 times too high for five of nine films with much La or Zr, and only 0.4 to 0.6 of the four highest measured constants, those of Nb₂O₅, SrTa₂O₆, LaLuO₃ and a bismuth borate.", "electronic_dielectric_constant": 4.13, "static_dielectric_constant": 12.8, "mean_born_charges_e": {"Al": 2.83, "Hf": 4.45, "N": -2.58, "O": -2.22, "Si": 3.14}}, "run_times": ["r²SCAN+rVV10 relaxation, perturbation theory with a field and Allen–Feldman sums in our DFT code (103 atoms): 518 s on 16 vCPUs (AMD EPYC)."]}